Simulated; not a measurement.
{"formula": "SrY2Si2S8", "space_group": "Cc", "property": "refractive index and optical absorption", "method": {"name": "r²SCAN by independent particles, moved to HSE06's gap, without excitons, local fields, phonons or spin–orbit coupling", "program": "dft", "known_error": "In our tests on 54 crystals with direct gaps over 1.2 eV, it missed the refractive index measured below the gap by 3% on average, while Abbe numbers were about a quarter too high, and absorption near the edge was often only half the measured."}, "notes": ["The onsets share the error of HSE06's gap. In our tests on 150 semiconductors to which it gave 1 to 4 eV, HSE06 missed the measured gap by 0.3 eV on average, and was up to about 1 eV too narrow in ionic ones.", "Coordinates of k are in the reciprocal axes of the conventional cell.", "The remaining notes are on the crystal's structure and ground state.", "The gap in r²SCAN is typically 20 to 30% too narrow, by our tests."], "values": {"refractive_index_at_long_wavelengths": 2.28, "electronic_permittivity": 5.18, "refractive_index_at_589_nm": 2.37, "refractive_index_at_589_nm_by_polarisation": {"along b": 2.35, "at 19° from a": 2.36, "at 12° from c": 2.4}, "birefringence_at_long_wavelengths": 0.051, "birefringence_at_589_nm": 0.055, "abbe_number": 19, "onset_of_direct_absorption_at_1_per_μm_eV": 3.87, "onset_above_band_gap_eV": 0.03, "onset_of_direct_absorption_at_10_per_μm_eV": 4.27, "direct_absorption_at_589_nm_per_μm": 0, "efficiency_of_an_ideal_solar_cell_0.5_μm_thick_by_direct_absorption_percent": 0.1}, "structure": {"cell": {"a": 15.244, "b": 9.079, "c": 10.101, "beta": 120.72}, "sites": [["Sr", "4a", 0, 0.0708, 0], ["Y", "4a", 0.1712, 0.4282, 0.4868], ["Y", "4a", 0.3264, 0.0986, 0.9985], ["Si", "4a", 0.0877, 0.2689, 0.7254], ["Si", "4a", 0.2572, 0.2358, 0.2692], ["S", "4a", 0.0019, 0.2708, 0.4801], ["S", "4a", 0.0067, 0.4047, 0.7957], ["S", "4a", 0.1062, 0.0594, 0.8255], ["S", "4a", 0.1115, 0.3221, 0.1937], ["S", "4a", 0.2369, 0.3472, 0.7951], ["S", "4a", 0.2665, 0.0166, 0.2068], ["S", "4a", 0.3235, 0.3634, 0.1637], ["S", "4a", 0.3341, 0.2437, 0.5143]], "relaxed_in": "r²SCAN", "starting_structure": "a guess, made by putting other elements into another crystal's structure, and relaxing or resizing it with learned potentials"}, "ground_state": {"method": "r²SCAN", "program": "dft", "energy_above_hull_meV_per_atom": 0, "magnetic_order": "none"}, "notes_on_the_results": {"notes": ["Every transition is moved up by 0.64 eV, which makes the least direct gap 3.85 eV, as in HSE06. That is also its band gap, to within 0.02 eV.", "The transition across r²SCAN's least direct gap, at a point near k = (0.37, 0.42, −0.14), is weak: its Kane energy 2|p|²/m is 0.10 eV, as a mean over polarisations. The first transition at that point whose mean Kane energy is 1 eV or more lies 1.15 eV higher.", "The polarisations' onsets lie close together: their spread, from where one reaches 1 per μm to where all do, is 0.04 eV.", "Up to 11 eV, the mean ε₂, smoothed, has a peak of 8.4 at 7.8 eV."]}, "run_times": {"this_property": ["HSE06 single point with band energies (26 atoms, 12 k-points, bands at 5 k-points): 64 s on 16 vCPUs (AMD EPYC).", "r²SCAN single point with independent-particle optics, 2 runs (26 atoms, 36 k-points): 23 s (1 k-point for the optics, 80 empty bands) and 9.0 min (141 empty bands) on 16 vCPUs (AMD EPYC).", "Together these used 2.8 vCPU-hours."]}}